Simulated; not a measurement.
{"formula": "C2H7NO2S", "space_group": "P2_1/c", "property": "spin–orbit splittings at the band edges", "method": {"name": "r²SCAN with spin–orbit coupling", "program": "dft", "known_error": "In our tests on 11 semiconductors with no atom heavier than tellurium, r²SCAN's split-off energies were typically 5% under the measured ones (in Carrier and Wei, arXiv:cond-mat/0403409), while its gaps are usually too narrow, and its spin splittings have had only one test against measurement (Sakano et al., arXiv:1205.3005)."}, "notes": ["The bands, and so the gap, were made self-consistent with spin–orbit coupling, with no atom moved.", "The crystal has an inversion, which with time reversal keeps every level twofold, so no band's spins are split.", "Coordinates of k are in the reciprocal axes of the conventional cell.", "The remaining notes are on the crystal's structure and ground state.", "In a crystal of molecules, the gap in r²SCAN+rVV10 was typically 35 to 45% narrower than by G₀W₀ in our tests."], "values": {"r²SCAN_gap_without_the_coupling_eV": 6.27, "r²SCAN_gap_with_the_coupling_eV": 6.27, "valence_top_at": "zone-boundary point k = (0.5, 0, 0)", "conduction_bottom_at": "Γ", "valence_spin_splitting_meV": 0, "valence_spin_splitting_coefficient_α_eV_Å": 0, "conduction_spin_splitting_meV": 0, "conduction_spin_splitting_coefficient_α_eV_Å": 0}, "structure": {"cell": {"a": 6.721, "b": 8.489, "c": 8.452, "beta": 105.37}, "sites": [["C", "4e", 0.1377, 0.1461, 0.3244], ["C", "4e", 0.344, 0.5237, 0.237], ["H", "4e", 0.0809, 0.686, 0.6458], ["H", "4e", 0.1089, 0.0433, 0.3931], ["H", "4e", 0.1906, 0.1053, 0.2203], ["H", "4e", 0.2256, 0.066, 0.6965], ["H", "4e", 0.2582, 0.217, 0.4044], ["H", "4e", 0.3817, 0.5808, 0.1331], ["H", "4e", 0.4818, 0.0285, 0.818], ["O", "4e", 0.1925, 0.584, 0.4818], ["O", "4e", 0.4043, 0.7097, 0.895], ["N", "4e", 0.0449, 0.7463, 0.2346], ["S", "4e", 0.2527, 0.6664, 0.3515]], "relaxed_in": "r²SCAN+rVV10", "starting_structure": "a measured one from the Crystallography Open Database"}, "ground_state": {"method": "r²SCAN+rVV10", "program": "dft", "energy_above_hull_meV_per_atom": 190, "magnetic_order": "none"}, "notes_on_the_results": {"notes": ["Without the coupling, neither edge is a threefold level that lies clear of the other bands, so no split-off energy is given.", "The remaining notes are on the crystal's structure and ground state.", "Its volume ends 6% smaller than in the measured structure from which it began. The calculation leaves out thermal and zero-point expansion.", "Another structure of this formula, one from the Materials Project in space group P-1, made of separate C₂H₆O₄NS₂ and C₂H₈N groups, lies 13 meV per atom below the crystal."]}, "run_times": {"this_property": ["r²SCAN single point, 2 runs (52 atoms): 10 s (24 k-points) and 13 s (90 k-points) on 16 vCPUs (AMD EPYC).", "r²SCAN single point with band energies, 2 runs (52 atoms, 24 k-points): 10 s (bands at 20 k-points) and 17 s (bands at 71 k-points) on 16 vCPUs (AMD EPYC).", "r²SCAN+SOC single point with band energies (52 atoms, 24 k-points, with a search for the band edges over many further k-points): 19 s on 16 vCPUs (AMD EPYC).", "Together these used 18 vCPU-minutes."]}}